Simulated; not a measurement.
{"formula": "K4Os2OCl10", "space_group": "I4/mmm", "property": "Mössbauer parameters", "of": {"nucleus": "189Os"}, "method": {"name": "r²SCAN+rVV10", "program": "dft", "known_error": "These runs use's own PAW data, which differ from the ground state's."}, "notes": ["The parameters are for atoms at rest. Velocities are for the γ ray of 36.2 keV. The coupling is eQVzz, for the ground level's tabulated quadrupole moment Q of +860 mb (Stone, IAEA, INDC(NDS)-0833, 2021).", "The isomer shift is against a source of ¹⁸⁹Ir, from the density at the nucleus by a straight line that is fitted to the measured shifts of 5 sites. So few sites, none of them in an alloy, make the known error itself unsure, and three of them are complex ions, which we calculated in salts of our own choice. We haven't compared this nucleus's calculated couplings with measured ones.", "Spin–orbit coupling is left out, which can move the gradients at and beside Os. In our tests it moved some heavy elements' by next to nothing, and Bi's in Bi₂Se₃ by over half.", "The remaining notes are on the crystal's structure and ground state.", "With spin–orbit coupling a gap in r²SCAN+rVV10 is usually too narrow, so it needn't be nearer the real one than the gap without."], "caution": "The crystal's structure or ground state is in some doubt; see the notes after the results.", "structure": {"cell": {"a": 7.061, "c": 16.916}, "sites": [["K", "4c", 0, 0.5, 0], ["K", "4d", 0, 0.5, 0.25], ["Os", "4e", 0, 0, 0.1063], ["O", "2a", 0, 0, 0], ["Cl", "4e", 0, 0, 0.2439], ["Cl", "16m", 0.238, 0.238, 0.114]], "relaxed_in": "r²SCAN+rVV10", "starting_structure": "a guess, made by putting other elements into another crystal's structure, and relaxing or resizing it with learned potentials"}, "values": {"sites": {"Os": {"isomer_shift_mm_per_s": 0.97, "quadrupole_coupling_mm_per_s": 3.98, "Vzz_1e21_V_per_m2": 5.58, "asymmetry": 0, "Vzz_axis": "along c (towards a neighbouring O)"}}}, "ground_state": {"method": "r²SCAN+rVV10", "program": "dft", "energy_above_hull_meV_per_atom": 0, "magnetic_order": "none"}, "notes_on_the_results": {"notes": ["By Löwdin's projections in the DFT code, Os's d orbitals hold 6.39 electrons, and dxy + dx²−y² − (dxz + dyz)/2 − dz² is +0.66, with z along the axis of Vzz. These counts move charge from anions to cations, so they compare only between sites with like neighbours, and to about 0.03 electron. A positive imbalance makes Vzz more positive, but uneven p orbitals, which aren't counted, often outweigh it.", "The remaining notes are on the crystal's structure and ground state.", "At its size, the gap in r²SCAN+rVV10 is typically 20 to 40% too narrow, by our tests, and can be under half the real one."]}, "run_times": {"this_property": ["r²SCAN+rVV10 single point with electric field gradients (17 atoms, 147 k-points): 39 s on 4 vCPUs (Intel Xeon).", "r²SCAN+rVV10 single point (17 atoms, 147 k-points): 17 s on 16 vCPUs (AMD EPYC).", "Together these used 7.1 vCPU-minutes."]}}